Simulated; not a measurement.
{"formula": "CaCr4C4", "space_group": "I4/m", "property": "orbital make-up of the electronic states", "method": {"name": "r²SCAN, with Löwdin's projections of the states", "program": "our DFT code", "known_error": "In our tests on 61 crystals, our DFT code and VASP agreed within 0.05 eV on a centre and 1 point on a share nine times in ten, but another choice of orbitals often changes a share by 10 to 60% of itself, and typically moves a centre by 0.1 eV, or by 0.3 for an early metal's d and 0.7 for a metal's p."}, "notes": ["Our DFT code projects the states on free atoms' orbitals, made orthogonal by Löwdin's method, and our own script averages over energy, so counts and shares are approximate.", "A shell's centre is the mean energy of the middle 80% of its filled states, over all its element's atoms, and its marks are the means around their 10% and 90% points. Its count includes its share of the bonds, so a formally empty shell has one too.", "Energies are from the Fermi level, and states are counted down to −17 eV. A shell may have gaps between its marks, so its centre is a mean and needn't be a level. Weight in a distant band can pull a mark far out, and the centre too.", "Densities of states are of both spins, and are converged to about 5%, except beside narrow peaks and in dips. Those at the Fermi level are averaged over about 0.1 eV, so beside a steep edge they take in its tail.", "The rest of the states lies in shells that aren't named, such as most elements' outer s, or in no orbital, as between the atoms. Most metals' empty p shells aren't projected on, so their neighbours' counts and shares take in part of that weight.", "The empty d shell of Ca is projected on for the shares, and not for the counts.", "The d shell of Ca is wide enough to take in part of the neighbours' states, so its weight at the Fermi level can be too high.", "The remaining notes are on the crystal's structure and ground state.", "r²SCAN puts the magnetic metals Cr, Fe and Co too low in energy beside many of their compounds, so one that has been made can seem unstable, most of all where that element is among its competing phases.", "r²SCAN can give a metal moments that are too large, or that the real one lacks, and can choose the wrong order."], "structure": {"cell": {"a": 7.666, "c": 3.305}, "sites": [["Ca", "2a", 0, 0, 0], ["Cr", "8h", 0.1767, 0.3647, 0], ["C", "8h", 0.2465, 0.6007, 0]], "relaxed_in": "r²SCAN", "starting_structure": "a calculated one, made by putting other elements into a structure from the Materials Project or the Crystallography Open Database and relaxing it with the learned potential PET-OMat"}, "values": {"filled_shells": {"Cr 3d": {"electrons_per_atom": 5.1, "centre_eV": -2.79, "lower_mark_eV": -6.9, "upper_mark_eV": -0.5}, "C 2p": {"electrons_per_atom": 3.3, "centre_eV": -4.2, "lower_mark_eV": -5.6, "upper_mark_eV": -2.7}}, "states_at_the_fermi_level_per_eV_per_atom": 0.36, "mean_states_per_eV_per_atom_in_ranges_from_the_fermi_level": {"−1.5 to 0 eV": 0.62, "−0.3 to 0 eV": 0.41, "0 to 0.3 eV": 0.5, "0 to 1.5 eV": 0.6}, "shares_at_the_fermi_level_percent": {"Cr 3d": 86, "C 2p": 5, "Ca 3d": 4, "the rest": 5}, "states_at_the_fermi_level_per_eV_per_atom_of_its_element": {"Ca 3d": 0.12, "Cr 3d": 0.69, "C 2p": 0.043}}, "ground_state": {"method": "r²SCAN", "program": "our DFT code", "energy_above_hull_meV_per_atom": 11, "magnetic_order": "ferromagnetic"}, "notes_on_the_results": {"notes": ["Within 1.5 eV of the Fermi level the density of states, per eV and atom and averaged over about 0.1 eV, is highest (0.99) at −0.65 eV. It stays above half of that from −0.97 to −0.23 eV. Within 1.5 eV of the Fermi level it is lowest (0.34) at −0.05 eV."]}, "run_times": {"this_property": ["Our DFT code, r²SCAN single point with density of states, 2 runs (9 atoms, 12×12×12 k-mesh, 22×22×22 k-mesh for the density of states, spin-polarised): 85 to 97 s each on 16 vCPUs (AMD EPYC).", "Of these, the runs added for the analysis of the shells (methods run: r²SCAN) used 23 vCPU-minutes.", "Of these, the runs added for the analysis of the Fermi level (methods run: r²SCAN) used 26 vCPU-minutes.", "A calculation may also rest on runs that weren't added for it."]}}